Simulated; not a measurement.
{"formula": "Mn2FeNbO6", "space_group": "R3", "property": "relaxed structure and formation energy", "method": {"name": "r²SCAN+U (U = 1.7 eV on Mn and 2.5 eV on Fe)", "program": "dft", "known_error": "On oxides and halides with a U in our tests, it missed measured formation enthalpies by 0.03 eV per atom and volumes by 1% on average. Its competing phases and elements may have used any of our builds. Put on one zero, their energies agreed within 0.13 meV per atom in nine of ten, but about one magnetic run in fifty ended in another state."}, "notes": ["A learned potential took the relaxation's first steps, and DFT finished it. No distortion of lower symmetry was looked for, except any that an order of spins or orbitals brings, so the crystal may be unstable against one.", "The hull is built from a list of measured and predicted phases of these elements, in the same method. Most of those were relaxed by a learned potential and then loosely by DFT, which in a few left the potential's cell as it was.", "The energies of the metals with a U, and of O₂, F₂ and Cl₂, each have a shift that is fitted to measured formation enthalpies.", "A label such as Mn1 counts that element's sites, in the structure's order.", "The formation energy is relative to Mn's fitted energy, Fe's fitted energy, bcc Nb and O₂'s fitted energy.", "Our list of phases has no other structure of this formula, so none was compared.", "The relaxed crystal is itself among the listed phases, one from the Materials Project.", "A non-collinear magnetic order, of which none was calculated, may be lower.", "Its gap is called direct or indirect in the zone of the magnetic cell, which is twice as large as the crystal's primitive cell and folds its bands.", "In our tests on oxides, the gap in r²SCAN with a U missed measured ones by 0.5 eV on average, and was about as often too wide as too narrow.", "r²SCAN+U can choose the wrong magnetic order, or give one to a crystal that really has none."], "structure": {"cell": {"a": 5.263, "c": 13.979}, "sites": [["Mn", "3a", 0, 0, 0], ["Mn", "3a", 0, 0, 0.4939], ["Fe", "3a", 0, 0, 0.719], ["Nb", "3a", 0, 0, 0.2156], ["O", "9b", 0.0491, 0.3416, 0.2804], ["O", "9b", 0.0529, 0.7011, 0.7816]], "relaxed_in": "r²SCAN+U (U = 1.7 eV on Mn and 2.5 eV on Fe)", "before_relaxation": {"source": "a calculated one from the Materials Project", "space_group": "R3", "cell": {"a": 5.345, "c": 14.08}, "sites": [["Mn", "3a", 0, 0, 0], ["Mn", "3a", 0, 0, 0.4931], ["Fe", "3a", 0, 0, 0.7175], ["Nb", "3a", 0, 0, 0.2168], ["O", "9b", 0.0534, 0.3423, 0.2848], ["O", "9b", 0.058, 0.7086, 0.785]]}}, "values": {"formation_energy_eV_per_atom": -2.299, "energy_above_hull_meV_per_atom": 36, "band_gap_eV": 1.85, "gap_is_direct": false, "least_direct_gap_eV": 1.89, "density_g_per_cm3": 5.27, "volume_Å3_per_atom": 11.18, "magnetic_order": "antiferromagnetic", "kind_of_order_is_decided_in_this_method": true, "net_moment_μB_per_formula_unit": 0.0, "dimensions_of_bonding": 3, "is_polar": true, "nearest_neighbours_Å": {"Nb–O": 1.91, "Fe–O": 1.94, "Mn–O": 2.09}, "neighbours": {"Mn1": "6 O (3 at 2.12 and 3 at 2.25 Å) [MnO₆ octahedron, angles 75 to 109°]", "Mn2": "6 O (3 at 2.09 and 3 at 2.33 Å) [MnO₆ octahedron, uneven bonds, angles 74 to 111°]", "Fe": "6 O (3 at 1.94 and 3 at 2.18 Å) [FeO₆ octahedron, uneven bonds, angles 80 to 101°]", "Nb": "6 O (3 at 1.91 and 3 at 2.11 Å) [NbO₆ octahedron, uneven bonds, angles 80 to 99°]", "O1": "1 Nb at 1.91 Å, 2 Mn at 2.12 and 2.33 Å and 1 Fe at 2.18 Å", "O2": "1 Fe at 1.94 Å, 2 Mn at 2.09 and 2.25 Å and 1 Nb at 2.11 Å"}, "shortest_distances_of_other_pairs_Å": {"Mn–Nb": 3.01, "Mn–Fe": 3.13, "Mn–Mn": 3.78, "Fe–Nb": 3.8}, "lowest_mixture_of_other_formulas": [{"formula": "Mn4Nb2O9", "space_group": "P-3c1", "share_of_atoms": 0.5, "formation_energy_eV_per_atom": -2.533, "structure_is_from": "the Materials Project"}, {"formula": "MnFe2O4", "space_group": "Fd-3m", "share_of_atoms": 0.35, "formation_energy_eV_per_atom": -1.826}, {"formula": "MnNb2O6", "space_group": "Pbcn", "share_of_atoms": 0.15, "formation_energy_eV_per_atom": -2.861, "structure_is_from": "the Materials Project"}], "energy_above_that_mixture_meV_per_atom": 36}, "notes_on_the_results": {"notes": ["Through its 6 O, Mn1 shares a face with 1 Nb, edges with 3 Fe, and corners with 6 Mn (Mn–O–Mn 121°) and 3 Nb. Through its 6 O, Mn2 shares a face with 1 Fe, edges with 3 Nb, and corners with 6 Mn (Mn–O–Mn 121°) and 3 Fe. Through its 6 O, Fe shares a face with 1 Mn, edges with 3 Mn, and corners with 3 Mn and 6 Nb. Through its 6 O, Nb shares a face with 1 Mn, edges with 3 Mn, and corners with 3 Mn and 6 Fe.", "Occupations of the d shells' natural orbitals, out of 1 for each spin, with U = 2.5 eV on Fe and 1.7 eV on Mn: Mn1, majority 0.99 × 3, 0.98 × 2 and minority 0.09 × 2, 0.04, 0.03 × 2; Mn2, majority 0.99 × 3, 0.98 × 2 and minority 0.09 × 2, 0.04 × 3; Fe, majority 1.00 × 3, 0.99 × 2 and minority 0.24 × 2, 0.12 × 2, 0.11."]}, "run_times": {"relaxation_and_ground_state": ["r²SCAN+U single point, 19 runs (spin-polarised): from 9 s (10 atoms, 4×4×4 k-mesh, light settings) to 51 s (10 atoms, 7×7×7 k-mesh) on 4 vCPUs (AMD EPYC), summing to 7.3 min.", "r²SCAN+U single point, 2 runs (20 atoms, 196 k-points, spin-polarised): 11 to 18 s each on 16 vCPUs (AMD EPYC).", "r²SCAN+U relaxation, 4 runs (spin-polarised, 7 steps): from 10 s (10 atoms, 98 k-points) to 17 s (20 atoms, 49 k-points) on 16 vCPUs (AMD EPYC), summing to 52 s.", "r²SCAN+U single point with band energies, 2 runs (20 atoms, 196 k-points, spin-polarised): 25 s (bands at 47 k-points) and 29 s (bands at 38 k-points) on 16 vCPUs (AMD EPYC).", "Together these used 65 vCPU-minutes."]}}